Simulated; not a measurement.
{"fragment": "CH2CHCH2", "formula": "C3H5", "face": "MnP-type RhSi(011)", "about": "Part of a network of reactions for the thermal atomic layer deposition of RhSi on itself. The slab was cut from the crystal at rev-vdW-DF2's lattice (a = 5.570, b = 3.107, c = 6.393 Å), and is 7.0 Å thick, with its lowest 50% of atoms held and Si outermost. In rev-vdW-DF2 it had the lowest surface energy of 38 endings of 9 low-index faces that aren't polar, each in its smallest cell, at chemical potentials midway between those of the film's equilibria with its two neighbouring solids. In rev-vdW-DF2's tests of this slab with Cl, CO and an adatom, a finer k-mesh than the energies' moved an energy of adsorption by up to 0.02 eV (1.2%), and more held layers by 0.05 eV (3.8%), where the percentages are of those energies' mean size. The film is taken to be this form of the crystal, though it may grow in another, or be amorphous.", "method": "Plane-wave PAW DFT. rev-vdW-DF2 made the structures and vibrations, from starts that learned potentials proposed, and r²SCAN+rVV10, optB88-vdW and RPBE are single points on those structures. optB88-vdW is close kin to rev-vdW-DF2, so their agreement shows little, and RPBE has no dispersion, so it binds large fragments too weakly. A star marks what is adsorbed. Each fragment is alone in its cell on a clean face, where a film that grows is crowded and rough. Energies are electronic, with no zero-point energy unless they say so. The slab is Rh48Si48, with its lowest 48 atoms held, in a cell of 1.58 nm² by 22.5 Å, with a dipole correction. Its k-mesh is 2×2 shifted for structures and 2×2 shifted for energies, which are extrapolated from a Gaussian smearing of 0.2 eV. Each energy had a search for lower electronic states. rev-vdW-DF2's also tested for a magnet, and the other methods have spin only where it found one. Free molecules and solids were relaxed in rev-vdW-DF2 too, in cells and meshes of their own, and each method has one cutoff for them and the slab. Atoms count as bonded within 1.22 times the sum of their covalent radii plus 0.1 Å, and hollows of different stacking aren't told apart. Wavenumbers are with the slab held still, so by the reduced mass the stretch of a bond to one of its atoms is too low, by up to about half where that atom is much the lighter.", "search": "The learned potential PET-MAD relaxed 112 starts, which were made by docking it at random sites. It then tried 64 changes to the lowest. Another learned potential relaxed 144 more starts. DFT relaxed 4 of the proposed structures.", "known_errors": ["Against 9 binding energies of H, O and small molecules on Ru, Rh and Ir, derived from measurements, the mean absolute error was 0.33 eV (29% of the mean size) in rev-vdW-DF2, 0.49 (43%) in r²SCAN+rVV10, 0.33 (29%) in optB88-vdW and 0.29 (25%) in RPBE. In rev-vdW-DF2, all of them were too strong. RPBE's error is mostly that of NH₃ and two alkanes, which it binds too weakly or not at all. In rev-vdW-DF2, 7 differences between them of over 0.2 eV (0.61 on average) were 25% off, and 100% had the right sign. So rev-vdW-DF2 missed our pass mark (0.2 eV and 25%, with differences under 50% off and 85% right in sign). Trends between faces are barely tested. No measured case had a halogen, a precursor or a large ligand, or was on Mo or a compound.", "A random 75 early fragments were searched again, about three times as hard and from another seed. In rev-vdW-DF2 that found a state over 0.1 eV lower (3% of a mean formation energy) in 6 of them, by at most 0.8 eV. The larger ones among them had had about 50 to 65 starts on PET-MAD, where later ones have 112."], "formation_energy_eV": {"reaction": "3 CH4(g) → CH2CHCH2* + 3.5 H2(g)", "rev-vdW-DF2": 2.16, "r²SCAN+rVV10": 2.38, "optB88-vdW": 2.11, "RPBE": 3.05, "range": "0.94 eV, 39% of their mean size (0.27 eV without RPBE)", "signs": "agree"}, "in_rev-vdW-DF2": {"bonded": "C to 1 Si (×2)", "bonds_to_the_slab_Å": {"C1–Si(s)": [2.06], "C6–Si(s)": [2.06]}, "own_bonds_Å": {"C1–H2": 1.1, "C1–H3": 1.1, "C1–C4": 1.43, "C4–H5": 1.1, "C4–C6": 1.43, "C6–H7": 1.1, "C6–H8": 1.1}, "bader_charge_e": -0.65, "bader_charges_e": {"C1": -0.44, "H2": 0.04, "H3": 0.05, "C4": -0.01, "H5": 0.05, "C6": -0.44, "H7": 0.04, "H8": 0.05}, "work_function_eV": {"clean": 4.84, "with_it": 4.41}, "largest_move_of_a_slab_atom_Å": 0.23, "wavenumbers_cm-1": "69 135 148 240 306 397 441 726 729 873 888 946 978 986 1203 1210 1362 1425 1463 2982 2986 3026 3060 3064", "poses_and_their_eV_above_it_on_the_structures_mesh": [["C to 1 Si (×2)", 0.0], ["C to 1 Rh (×2); C to 1 Si", 0.02], ["C to 1 Si (×2); C to 1 Rh", 0.04], ["C to 1 Si; C to 1 Rh (×2)", 0.11]], "structure_Å": "C1 0.00 0.00 2.20; H2 1.00 -0.28 2.56; H3 -0.32 1.00 2.54; C4 -1.01 -1.01 2.26; H5 -2.05 -0.67 2.22; C6 -0.79 -2.42 2.21; H7 0.21 -2.77 2.51; H8 -1.60 -3.02 2.62; Si(s) 0.30 0.30 0.18; Si(s) -0.95 -2.88 0.20"}, "run_times": ["a search for a fragment's poses with the learned potential PET-MAD (104 atoms): 1,362 s on 16 vCPUs (Intel Xeon).", "relaxations with a learned potential, and not DFT (104 atoms): 21 s on one shared H100.", "rev-vdW-DF2 relaxation of a slab, 5 runs (96 to 104 atoms): 34 to 365 s each on 16 vCPUs (AMD EPYC, Intel Xeon).", "rev-vdW-DF2 single point on a slab, with a search for lower electronic states, 4 runs (96 to 104 atoms): 20 to 324 s each on 16 vCPUs (AMD EPYC, Intel Xeon).", "r²SCAN+rVV10 single point on a slab, with a search for lower electronic states, 2 runs (96 to 104 atoms): 98 to 162 s each on 16 vCPUs (AMD EPYC).", "optB88-vdW single point on a slab, with a search for lower electronic states, 2 runs (96 to 104 atoms): 33 to 34 s each on 16 vCPUs (AMD EPYC).", "RPBE single point on a slab, with a search for lower electronic states, 2 runs (96 to 104 atoms): 19 to 105 s each on 16 vCPUs (AMD EPYC, Intel Xeon).", "rev-vdW-DF2 force constants of an adsorbate by finite differences in the DFT code, 2 runs (104 atoms): 1,257 to 1,290 s each on 16 vCPUs (Intel Xeon)."]}